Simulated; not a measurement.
{"material": "Pmmn Ag₃Sn(100) on Fm-3m Ca(111)", "family": "joints between two conductors", "design": {"substrate": "Ca", "film": "Ag3Sn", "fit": 1}, "method": "One abrupt interface between two stoichiometric slabs in vacuum, at 0 K, with the film strained to the substrate. Indices are on the axes of each space group's standard setting. Each crystal was relaxed beforehand in r²SCAN+rVV10 in VASP. The learned potential PET-MAD ranked its faces and endings, and with D3 chose the arrangement, and but for magnetic metals and some other magnets set the film's thinning and inner displacements and each slab's far face, which DFT holds as they are. r²SCAN+rVV10 in our DFT code (PAW, 480 eV, dipole correction) relaxed up to 6 Å on each side of the interface, and the same atoms of each slab alone, for up to three pairs of endings. The values are those of the pair with the highest work of separation less the cost of its two cuts, which is the potential's less what the bare slabs gain in DFT.", "check_against_measurements": {"summary": "The works were compared with published values for 30 pairs. The 6 pairs of solid elements, whose values rest on estimated surface energies, were 0.27 J/m² off (root mean square), but the 24 of a metal on a carbide, nitride or boride, mostly measured as liquid drops and then raised by 28% (the median by which the solid metals' calculated surface energies exceed their liquids' measured surface tensions), were 1.3 J/m² too high on average, and their differences hardly beat predicting none (1.15 against 1.26 J/m²). The work functions of 41 faces, nearly all of elements, were 0.31 eV off, and 0.11 eV too low on average. Works between other compounds, and the distance, are unchecked. About a fifth of the library was added after this comparison: most of its magnets, ordered alloys and semimetals, every crystal of over 24 atoms, and those with Pr, Nd or a noble gas.", "properties": {"work of separation": {"bar": "missed, with an error in a change of 1.18 J/m², against a bar of 0.45 and 1.44 for predicting no change", "least_change_taken_as_resolved": "1.45 J/m²"}, "contact potential": {"bar": "missed, with an error in a change of 0.41 eV, against a bar of 0.30 and 0.82 for predicting no change", "least_change_taken_as_resolved": "0.45 eV"}}}, "warnings": ["Nothing tests how far the two crystals would react in time, or whether this interface could be grown. Other faces, endings or oxygen contents can give very different values."], "substrate": {"formula": "Ca", "space_group": "Fm-3m", "lattice_lengths_A": [5.555, 5.555, 5.555], "face": "(111)", "cells_in_the_ending": 1, "outer_planes_before_relaxing": "Ca, Ca at 3.2 Å", "bare_work_function_eV": 3.13}, "film": {"formula": "Ag3Sn", "space_group": "Pmmn", "lattice_lengths_A": [4.764, 6.022, 5.165], "face": "(100)", "cells_in_the_ending": 1, "outer_planes_before_relaxing": "Ag₃Sn, Ag₃Sn at 2.4 Å", "on_the_relaxed_bare_face": "each element's outermost atom lies at a depth of 0.0 Å for Sn and 0.1 Å for Ag", "note": "The lattice lengths are the unstrained crystal's, and the bare levels the strained film's.", "bare_work_function_eV": 4.56}, "fit": "4 cells of Ag₃Sn(100) on 9 of Ca(111), with [012] along [10-1], in 120.3 Å² and 116 atoms; the film is strained by −1.2% and −2.1% in the plane and +2.2% along its normal", "values": {"work_of_separation_J_per_m2": 1.69, "shortest_distance_across_A": 2.92, "contact_potential_eV": 1.43}, "standard_errors": {}, "definitions": {"work_of_separation_J_per_m2": "The energy to part the interface into two relaxed slabs, with the film still strained.", "shortest_distance_across_A": "The shortest distance between an atom of the substrate and one of the film.", "contact_potential_eV": "The film's work function less the substrate's, on the bare faces that join."}, "search": ["the learned potential PET-MAD, with D3's dispersion, relaxed 32 placings, and has a work of separation of 1.75 J/m² for this one", "Ag₃Sn ends, before relaxing and in one cell of its face, in Ag₃Sn, Ag₃Sn at 2.4 Å"], "other_endings": [], "bonding": "shortest distance across 2.92 Å (Ag–Ca, the film's atom first); contacts within 1.17 times their covalent radii and 0.7 Å of both atoms' shortest: Ag–Ca 18.3 per nm² at 2.92–3.71 Å, Sn–Ca 5.8 per nm² at 3.05–3.40 Å", "structure": {"cell_A": [[11.784, 0.0, 0.0], [-5.892, 10.205, 0.0], [0.0, 0.0, 35.84]], "symbols": "Ca Ca Ca Ca Ca Ca Ca Ca Ca Ca Ca Ca Ca Ca Ca Ca Ca Ca Ca Ca Ca Ca Ca Ca Ca Ca Ca Ca Ca Ca Ca Ca Ca Ca Ca Ca Ag Ag Ag Sn Ag Ag Ag Sn Ag Ag Ag Sn Ag Ag Ag Sn Ag Ag Ag Sn Ag Ag Ag Sn Ag Ag Ag Sn Ag Ag Ag Sn Ag Ag Ag Sn Ag Ag Ag Sn Ag Ag Ag Sn Ag Ag Ag Sn Ag Ag Ag Sn Ag Ag Ag Sn Ag Ag Ag Sn Ag Ag Ag Sn Ag Ag Ag Sn Ag Ag Ag Sn Ag Ag Ag Sn Ag Ag Ag Sn", "substrate_atoms": 36, "positions_from_the_learned_potential_A": [[-1.97, 3.41, 6.81], [1.97, 1.14, 9.95], [-0.04, 2.25, 13.11], [-5.85, 10.16, 16.32], [-3.93, 6.82, 6.81], [0.0, 4.54, 9.95], [-1.93, 5.67, 13.13], [9.81, 3.39, 16.32], [-0.0, 0.01, 6.81], [-1.96, 7.94, 9.95], [-3.91, 9.09, 13.12], [-3.86, 6.81, 16.23], [1.96, 3.41, 6.81], [5.89, 1.14, 9.95], [3.93, 2.27, 13.15], [-1.91, 10.17, 16.32], [-0.0, 6.82, 6.81], [3.93, 4.54, 9.95], [1.97, 5.66, 13.15], [1.85, 3.3, 16.24], [3.93, 0.01, 6.81], [1.97, 7.94, 9.95], [0.02, 9.07, 13.14], [0.04, 6.79, 16.32], [5.89, 3.41, 6.81], [9.82, 1.14, 9.95], [7.84, 2.27, 13.17], [2.03, 10.19, 16.33], [3.93, 6.82, 6.81], [7.86, 4.54, 9.95], [5.89, 5.66, 13.18], [5.84, 3.34, 16.42], [7.85, 0.01, 6.81], [5.89, 7.94, 9.95], [3.94, 9.04, 13.17], [3.9, 6.74, 16.42], [8.97, 3.98, 28.8], [7.53, 1.43, 28.77], [6.04, 4.0, 28.77], [7.5, 6.53, 29.03], [4.57, 4.84, 26.38], [9.02, 2.27, 26.39], [7.52, 4.88, 26.39], [6.07, 2.31, 26.36], [8.98, 3.98, 23.93], [7.53, 1.46, 23.93], [6.06, 4.0, 23.93], [7.51, 6.54, 23.93], [4.55, 4.83, 21.58], [9.01, 2.26, 21.45], [7.54, 4.84, 21.61], [6.08, 2.26, 21.53], [8.93, 4.04, 19.11], [7.47, 1.58, 18.92], [6.08, 4.04, 19.27], [7.48, 6.53, 19.24], [6.02, 9.08, 28.8], [4.58, 6.53, 28.77], [3.1, 9.1, 28.77], [10.45, 1.43, 29.03], [1.62, 9.94, 26.38], [6.07, 7.37, 26.39], [4.57, 9.98, 26.39], [3.13, 7.41, 26.36], [6.03, 9.08, 23.93], [4.59, 6.56, 23.93], [3.12, 9.1, 23.93], [10.46, 1.44, 23.93], [1.63, 9.95, 21.35], [6.05, 7.42, 21.61], [4.56, 9.98, 21.44], [3.08, 7.44, 21.53], [6.04, 9.01, 19.08], [4.62, 6.54, 19.27], [3.17, 8.98, 18.92], [10.42, 1.41, 18.87], [4.55, 1.43, 28.8], [-2.79, 9.08, 28.77], [1.62, 1.45, 28.77], [3.09, 3.98, 29.03], [0.15, 2.29, 26.38], [-1.29, 9.92, 26.39], [3.1, 2.33, 26.39], [-4.24, 9.97, 26.36], [4.56, 1.43, 23.93], [-2.78, 9.11, 23.93], [1.64, 1.44, 23.93], [3.1, 3.99, 23.93], [0.17, 2.3, 21.39], [-1.3, 9.93, 21.4], [3.08, 2.3, 21.44], [-4.23, 9.99, 21.48], [4.58, 1.46, 18.96], [-2.86, 9.07, 18.98], [1.67, 1.4, 18.86], [3.19, 4.03, 18.96], [1.6, 6.53, 28.8], [0.16, 3.98, 28.77], [-1.32, 6.55, 28.77], [0.14, 9.08, 29.03], [-2.8, 7.39, 26.38], [1.66, 4.82, 26.39], [0.15, 7.43, 26.39], [-1.29, 4.86, 26.36], [1.62, 6.53, 23.93], [0.17, 4.01, 23.93], [-1.3, 6.55, 23.93], [0.15, 9.09, 23.93], [-2.74, 7.43, 21.54], [1.63, 4.82, 21.43], [0.15, 7.42, 21.41], [-1.25, 4.86, 21.49], [1.66, 6.5, 18.95], [0.11, 4.06, 18.84], [-1.38, 6.52, 19.0], [0.14, 9.08, 18.81]], "relaxed_positions_A": [[-1.97, 3.41, 6.81], [1.97, 1.14, 9.95], [-0.03, 2.24, 13.11], [-5.85, 10.17, 16.34], [-3.93, 6.82, 6.81], [0.0, 4.54, 9.95], [-1.93, 5.66, 13.13], [9.82, 3.4, 16.35], [-0.0, 0.01, 6.81], [-1.96, 7.94, 9.95], [-3.9, 9.08, 13.13], [-3.83, 6.84, 16.27], [1.96, 3.41, 6.81], [5.89, 1.14, 9.95], [3.93, 2.26, 13.14], [-1.9, 10.2, 16.35], [-0.0, 6.82, 6.81], [3.93, 4.54, 9.95], [1.98, 5.65, 13.14], [1.86, 3.31, 16.26], [3.93, 0.01, 6.81], [1.97, 7.94, 9.95], [0.02, 9.06, 13.15], [0.05, 6.8, 16.34], [5.89, 3.41, 6.81], [9.82, 1.14, 9.95], [7.84, 2.27, 13.16], [2.03, 10.2, 16.36], [3.93, 6.82, 6.81], [7.86, 4.54, 9.95], [5.91, 5.66, 13.18], [5.83, 3.34, 16.43], [7.85, 0.01, 6.81], [5.89, 7.94, 9.95], [3.94, 9.04, 13.16], [3.88, 6.75, 16.43], [8.97, 3.99, 28.79], [7.53, 1.44, 28.76], [6.05, 4.01, 28.76], [7.51, 6.54, 29.02], [4.57, 4.85, 26.37], [9.02, 2.28, 26.38], [7.52, 4.89, 26.38], [6.08, 2.32, 26.35], [8.98, 3.99, 23.92], [7.54, 1.47, 23.91], [6.07, 4.01, 23.92], [7.52, 6.55, 23.92], [4.56, 4.83, 21.56], [9.01, 2.26, 21.44], [7.52, 4.83, 21.6], [6.05, 2.25, 21.55], [8.94, 4.03, 19.11], [7.47, 1.56, 18.93], [6.09, 4.04, 19.25], [7.49, 6.52, 19.27], [6.03, 9.09, 28.79], [4.58, 6.54, 28.76], [3.1, 9.11, 28.76], [10.45, 1.44, 29.02], [1.63, 9.95, 26.37], [6.08, 7.38, 26.38], [4.57, 9.99, 26.38], [3.13, 7.42, 26.35], [6.04, 9.09, 23.92], [4.59, 6.57, 23.91], [3.12, 9.11, 23.92], [10.46, 1.45, 23.92], [1.64, 9.95, 21.34], [6.04, 7.42, 21.59], [4.54, 9.97, 21.44], [3.07, 7.42, 21.54], [6.04, 9.03, 19.09], [4.62, 6.55, 19.25], [3.18, 9.0, 18.92], [10.42, 1.42, 18.91], [4.55, 1.44, 28.79], [-2.78, 9.09, 28.76], [1.63, 1.46, 28.76], [3.09, 3.99, 29.02], [0.15, 2.3, 26.37], [-1.29, 9.93, 26.38], [3.1, 2.34, 26.38], [-4.23, 9.98, 26.35], [4.57, 1.44, 23.92], [-2.78, 9.12, 23.91], [1.65, 1.45, 23.92], [3.1, 4.0, 23.92], [0.17, 2.3, 21.37], [-1.31, 9.92, 21.37], [3.06, 2.29, 21.42], [-4.24, 9.99, 21.5], [4.57, 1.48, 18.98], [-2.86, 9.06, 18.98], [1.67, 1.39, 18.84], [3.19, 4.05, 18.99], [1.61, 6.54, 28.79], [0.16, 3.99, 28.76], [-1.32, 6.56, 28.76], [0.14, 9.1, 29.02], [-2.79, 7.4, 26.37], [1.66, 4.83, 26.38], [0.15, 7.44, 26.38], [-1.29, 4.87, 26.35], [1.62, 6.54, 23.92], [0.17, 4.02, 23.91], [-1.3, 6.56, 23.92], [0.15, 9.1, 23.92], [-2.74, 7.42, 21.53], [1.62, 4.82, 21.41], [0.14, 7.4, 21.39], [-1.27, 4.84, 21.51], [1.65, 6.52, 18.96], [0.11, 4.06, 18.84], [-1.37, 6.53, 18.99], [0.14, 9.08, 18.83]], "largest_force_eV_per_A": 0.031}, "run_times": ["structure search with the learned potential PET-MAD and D3 (116 atoms): 129 s on 16 vCPUs (AMD EPYC).", "r²SCAN+rVV10 relaxation of a slab in our DFT code, 2 runs (80 to 116 atoms): 120 to 208 s each on 16 vCPUs (AMD EPYC).", "r²SCAN+rVV10 single point of a slab in our DFT code (116 atoms): 255 s on 60 vCPUs (Intel Xeon).", "r²SCAN+rVV10 relaxation of a slab in our DFT code (36 atoms): 68 s on 16 vCPUs (AMD EPYC).", "r²SCAN+rVV10 single point of a slab in our DFT code (36 atoms): 258 s on 16 vCPUs (Intel Xeon).", "r²SCAN+rVV10 single point of a slab in our DFT code (80 atoms): 138 s on 16 vCPUs (AMD EPYC)."]}